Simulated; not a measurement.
{"formula": "LiSrCuF6", "space_group": "P312", "property": "magnetic ordering temperature, exchange couplings and magnons", "method": {"name": "r²SCAN fit to collinear orders' energies, with a classical Monte Carlo", "program": "The DFT code and UppASD 6.0.2", "known_error": "Our tests had too few crystals with such spins to give its error."}, "notes": ["These values belong to the calculated collinear order, which may well not be the real one, and another order would have others.", "The couplings are from the energies of collinear orders, with the relaxed crystal held. 16 runs were made, in cells of up to 36 atoms. The k-meshes have 24 to 48 points.", "The Curie–Weiss temperature is much rougher than an ordering temperature, and can have the wrong sign where couplings compete.", "With the same couplings, quantum spins S would have mean-field and Curie–Weiss temperatures (S + 1)/S times as large as these classical ones.", "The remaining notes are on the crystal's structure and ground state.", "r²SCAN can choose the wrong magnetic order, or give one to a crystal that really has none."], "caution": "Some of these results are doubtful; see the notes after them.", "values": {"curie_temperature_K": null}, "structure": {"cell": {"a": 5.111, "c": 5.21}, "sites": [["Li", "1a", 0, 0, 0], ["Sr", "1d", "1/3", "2/3", 0.5], ["Cu", "1e", "2/3", "1/3", 0], ["F", "6l", 0.3505, 0.0449, 0.7927]], "relaxed_in": "r²SCAN", "starting_structure": "a calculated one from the Alexandria database"}, "ground_state": {"method": "r²SCAN", "program": "dft", "energy_above_hull_meV_per_atom": 0, "magnetic_order": "ferromagnetic", "kind_of_order_is_decided_in_this_method": false}, "notes_on_the_results": {"notes": ["This fit gave KCuF₃ five times its measured temperature, so with spins on Cu none of the figures below is given as a value.", "They are fitted to E = −Σ J e·e over pairs of unit vectors, so a positive J favours parallel spins. There are 5 couplings, out to 8.9 Å, which take in those of longer bonds. The fit misses the energies by 0.00 meV per spin, where those energies span 0.29 meV per spin. The spins are Cu 2.0 μB, by the orders' net moments. One of the orders lies 0.29 meV per spin below the calculated order.", "The chief couplings in meV, each with the first atom's number of such neighbours: Cu–Cu −0.01 (6 at 5.11 Å), −0.04 (2 at 5.21 Å), −0.03 (6 at 7.30 Å), 0.00 (6 at 7.30 Å), 0.00 (6 at 8.85 Å).", "All of one atom's couplings add up to: Cu −0.37 meV.", "Cooled in UppASD, the model ends in another collinear order, 0.29 meV per spin below this order. In that state the Cu–Cu pairs at 5.21 Å that are parallel in this order have a mean cosine of −1.00, and the Cu–Cu pairs at 7.30 Å that are parallel in this order have a mean cosine of −1.00.", "In a classical Monte Carlo (UppASD) the cooled state orders at 0.57 K, against 0.80 K in mean field. That state isn't the collinear order that was calculated. The Curie–Weiss temperature is −1.4 K for these classical spins.", "The remaining notes are on the crystal's structure and ground state.", "The magnetic order is undecided, since the lowest states are too close to rank with confidence.", "The gap depends on the order: in r²SCAN and on the same k-points, another state, with opposed spins and no net moment, has a gap that is 0.08 eV wider.", "Without a U, the gap in r²SCAN of a compound with moments on an open d shell can be several times too narrow."]}, "run_times": {"this_property": ["r²SCAN single point, 6 runs (18 atoms, spin-polarised): from 8 s to 15 s (both of those: 48 k-points) on 4 vCPUs (AMD EPYC), summing to 68 s.", "r²SCAN single point, 10 runs (36 atoms, spin-polarised): from 10 s to 43 s (both of those: 24 k-points) on 16 vCPUs, summing to 3.2 min.", "UppASD, classical Heisenberg Monte Carlo temperature scan with the model's ground state (1 spin and 13 couplings per cell, supercells of some thousands of spins): 29 s on 16 vCPUs (AMD EPYC).", "Together these used 64 vCPU-minutes."]}}